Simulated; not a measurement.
{"formula": "Sr2Ca2BiSbO", "space_group": "I4mm", "property": "band gap", "method": {"name": "HSE06, without phonons or spin–orbit coupling, but for the values that name the coupling", "program": "dft", "known_error": "In our tests on 56 compounds of Tl, Pb or Bi, HSE06 without spin–orbit coupling missed the measured gap by 0.5 eV on average, and was usually too wide."}, "notes": ["The change that spin–orbit coupling makes to the gap is from HSE06 made self-consistent with it.", "In our tests on 16 gaps under 4 eV, HSE06 with the coupling was 0.2 eV narrower than measured on average, and it can be 1 eV narrower in an ionic crystal.", "Coordinates of k are in the reciprocal axes of the conventional cell."], "values": {"band_gap_eV": 1.36, "gap_type": "indirect", "valence_top_at": "Γ", "conduction_bottom_at": "zone-boundary point k = (0, 0, 1)", "least_direct_gap_eV": 1.47, "least_direct_gap_at": "zone-boundary point k = (0, 0, 1)", "band_gap_with_spin_orbit_eV": 0.89, "least_direct_gap_with_spin_orbit_eV": 1.0}, "structure": {"cell": {"a": 4.792, "c": 16.982}, "sites": [["Sr", "2a", 0, 0, 0], ["Sr", "2a", 0, 0, 0.3298], ["Ca", "4b", 0, 0.5, 0.1621], ["Bi", "2a", 0, 0, 0.798], ["Sb", "2a", 0, 0, 0.5299], ["O", "2a", 0, 0, 0.1606]], "relaxed_in": "r²SCAN+rVV10", "starting_structure": "a calculated one from the Open Quantum Materials Database"}, "ground_state": {"method": "r²SCAN+rVV10", "program": "dft", "energy_above_hull_meV_per_atom": 1, "band_gap_eV": 1.12, "band_gap_with_spin_orbit_eV": 0.7, "magnetic_order": "none"}, "run_times": {"this_property": ["HSE06 single point (7 atoms, 72 k-points): 15 s on 16 vCPUs (Intel Xeon).", "HSE06 single point with band energies (7 atoms, 25 k-points, bands at 1 k-point): 14 s on 16 vCPUs (AMD EPYC).", "HSE06+SOC single point with band energies (7 atoms, 25 k-points, bands at 1 k-point): 75 s on 16 vCPUs (AMD EPYC).", "Together these used 28 vCPU-minutes."]}}